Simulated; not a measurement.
{"formula": "GaH2Br5", "space_group": "P1", "property": "electric field gradients and quadrupole couplings", "method": {"name": "r²SCAN+rVV10", "program": "dft", "known_error": "In our tests on 74 crystals, 83 quadrupole couplings of various elements lay typically 10% from the measured ones, and within 25% four times in five, though small ones can be far off."}, "notes": ["The gradients are for atoms at rest. Vzz is the tensor's principal value of largest size. A coupling is the size of eQVzz/h, for the isotope's tabulated quadrupole moment Q (Stone, IAEA, INDC(NDS)-0833, 2021). A site's number counts its element's sites in the structure's order.", "Our tests had no ²H.", "The remaining notes are on the crystal's structure and ground state.", "The gap of a halide in r²SCAN+rVV10 is typically 25 to 35% too narrow, by our tests."], "caution": "Some of these results are doubtful; see the notes after them.", "values": {"sites": {"Ga": {"Vzz_1e21_V_per_m2": 7.47, "asymmetry": 0.74, "isotope": "69Ga", "quadrupole_coupling_size_MHz": 30.9, "highest_NQR_line_MHz": 16.8}, "H1": {"Vzz_1e21_V_per_m2": 1.78, "asymmetry": 0.0, "isotope": "2H", "quadrupole_coupling_size_MHz": 0.123, "highest_NQR_line_MHz": 0.092}, "H2": {"Vzz_1e21_V_per_m2": 0.66, "asymmetry": 0.08, "isotope": "2H", "quadrupole_coupling_size_MHz": 0.046, "highest_NQR_line_MHz": 0.035}, "Br1": {"Vzz_1e21_V_per_m2": -31.9, "asymmetry": 0.86, "Vzz_axis": "at 89° to the line to its nearest atom, an H", "isotope": "79Br", "quadrupole_coupling_size_MHz": 238, "highest_NQR_line_MHz": 133}, "Br2": {"Vzz_1e21_V_per_m2": 64.3, "asymmetry": 0.03, "Vzz_axis": "towards a neighbouring H", "isotope": "79Br", "quadrupole_coupling_size_MHz": 480, "highest_NQR_line_MHz": 240}, "Br3": {"Vzz_1e21_V_per_m2": 46.3, "asymmetry": 0.04, "Vzz_axis": "towards a neighbouring Ga", "isotope": "79Br", "quadrupole_coupling_size_MHz": 346, "highest_NQR_line_MHz": 173}, "Br4": {"Vzz_1e21_V_per_m2": -41.0, "asymmetry": 0.58, "Vzz_axis": "at 90° to the line to its nearest atom, an H", "isotope": "79Br", "quadrupole_coupling_size_MHz": 306, "highest_NQR_line_MHz": 161}, "Br5": {"Vzz_1e21_V_per_m2": 41.9, "asymmetry": 0.22, "Vzz_axis": "towards a neighbouring Ga", "isotope": "79Br", "quadrupole_coupling_size_MHz": 313, "highest_NQR_line_MHz": 158}}}, "structure": {"cell": {"a": 5.376, "b": 6.898, "c": 6.833, "alpha": 79.65, "beta": 67.74, "gamma": 65.17}, "sites": [["Ga", "1a", 0, 0, 0], ["H", "1a", 0.0338, 0.3944, 0.6123], ["H", "1a", 0.3591, 0.0807, 0.2251], ["Br", "1a", 0.0438, 0.2722, 0.1364], ["Br", "1a", 0.2058, 0.5205, 0.5076], ["Br", "1a", 0.4147, 0.6997, 0.9299], ["Br", "1a", 0.616, 0.9191, 0.3041], ["Br", "1a", 0.8121, 0.1328, 0.7306]], "relaxed_in": "r²SCAN+rVV10", "starting_structure": "a calculated one from the Alexandria database"}, "ground_state": {"method": "r²SCAN+rVV10", "program": "dft", "energy_above_hull_meV_per_atom": 13, "magnetic_order": "none"}, "notes_on_the_results": {"notes": ["By Löwdin's projections, Br2's p orbital along the axis of Vzz holds 1.32 electrons, and the two across it 1.98 each on average; Br3's p orbital along the axis of Vzz holds 1.51 electrons, and the two across it 1.91 each on average; Br5's p orbital along the axis of Vzz holds 1.53 electrons, and the two across it 1.89 each on average. These counts move charge from anions to cations, so they compare only between sites with like neighbours, and to about 0.03 electron. In our tests such counts followed large changes of a gradient, but not always those of about 10%.", "Where the asymmetry is near 1, Vzz's sign and axis say little."]}, "run_times": {"this_property": ["r²SCAN+rVV10 single point with electric field gradients (8 atoms, 210 k-points): 15 s on 16 vCPUs (Intel Xeon).", "r²SCAN+rVV10 single point (8 atoms, 210 k-points): 11 s on 16 vCPUs (AMD EPYC).", "Together these used 6.9 vCPU-minutes."]}}